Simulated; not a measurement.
{"formula": "RbHg2InBr8", "space_group": "P-1", "property": "Bader charges", "method": {"name": "r²SCAN+rVV10, with Bader's analysis of the density", "program": "our DFT code", "known_error": "In our tests on over 100 crystals, our DFT code's and VASP's mean charges of an element differed by 0.01 e in the median, and by about 0.3 e at most, in perchlorates, where our DFT code's match a calculation with all the electrons."}, "notes": ["Sites are numbered by element in the order of the structure's list, and are given only where an element's atoms differ by 0.05 e or more.", "A Bader charge is not an oxidation state: in a salt it's usually smaller, and in an alloy it also counts how the atoms share the space.", "Our own script averages the atoms' charges, and gives any maximum of the density on a bond between two like atoms of a non-metal or metalloid to those atoms.", "The values leave out spin–orbit coupling.", "The remaining notes are on the crystal's structure and ground state.", "The gap of a halide in r²SCAN+rVV10 is typically 25 to 35% too narrow, by our tests."], "caution": "The crystal's structure or ground state is in some doubt; see the notes after the results.", "values": {"mean_charges_e": {"Rb": 0.87, "Hg": 0.74, "In": 1.52, "Br": -0.48}, "charges_of_unlike_sites_e": {"Br1": -0.55, "Br2": -0.55, "Br3": -0.4, "Br4": -0.43}, "mean_basin_volumes_Å3": {"Rb": 30.1, "Hg": 23.7, "In": 15.1, "Br": 37.2}}, "structure": {"cell": {"a": 6.682, "b": 7.017, "c": 9.554, "alpha": 115, "beta": 93.51, "gamma": 98.33}, "sites": [["Rb", "1a", 0, 0, 0], ["Hg", "2i", 0.4957, 0.2468, 0.7862], ["In", "1b", 0, 0, 0.5], ["Br", "2i", 0.08, 0.7014, 0.2207], ["Br", "2i", 0.1769, 0.8217, 0.6516], ["Br", "2i", 0.3616, 0.2586, 0.5317], ["Br", "2i", 0.5036, 0.2769, 0.062]], "relaxed_in": "r²SCAN+rVV10", "starting_structure": "a calculated one from the Alexandria database"}, "ground_state": {"method": "r²SCAN+rVV10", "program": "our DFT code", "energy_above_hull_meV_per_atom": 39, "magnetic_order": "none"}, "notes_on_the_results": {"notes": ["The remaining notes are on the crystal's structure and ground state.", "The crystal's relaxation moved far from the starting structure."]}, "run_times": {"this_property": ["Our DFT code, r²SCAN+rVV10 single point with Bader charges (12 atoms, 120 k-points): 21 s on 16 vCPUs (Intel Xeon)."]}}